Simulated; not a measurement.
{"formula": "Ba3YPtRuO9", "space_group": "C2/m", "property": "magnetic ground state among collinear orders", "method": {"name": "r²SCAN", "program": "dft", "known_error": "On insulators without a U in our tests, it told rightly whether a magnet has a net moment or is an antiferromagnet in 124 of 135, missed measured ordered moments by 0.4 μB on average, and gave an order to 9 of 22 that really have none. Its competing phases and elements may have used one too. Put on one zero, their energies agreed within 0.13 meV per atom in nine of ten, but about one magnetic run in fifty ended in another state."}, "notes": ["The moments are spins alone, and a site's is that within a sphere whose radius is about 0.4 of its atom's shortest bond. That holds only a third to three quarters of a 4d or 5d ion's spin.", "A label such as O4 counts that element's sites, in the structure's order.", "The values with spin–orbit coupling rest on a further run, with no atom moved and the spins started along c. All the others leave it out.", "With spin–orbit coupling a gap in r²SCAN is usually too narrow, so it needn't be nearer the real one than the gap without.", "The magnetic orders were compared without spin–orbit coupling, which is strong on Ru, and can change which is lowest."], "caution": "Some of these results are doubtful; see the notes after them.", "structure": {"cell": {"a": 10.204, "b": 5.895, "c": 14.769, "beta": 91.3}, "sites": [["Ba", "4i", 0.0027, 0, 0.242], ["Ba", "4i", 0.3303, 0, 0.3988], ["Ba", "4i", 0.3365, 0, 0.0847], ["Y", "2a", 0, 0, 0], ["Y", "2c", 0, 0, 0.5], ["Pt", "4i", 0.3282, 0, 0.8365], ["Ru", "4i", 0.3394, 0, 0.656], ["O", "4i", 0.1658, 0, 0.9079], ["O", "4i", 0.1904, 0, 0.5752], ["O", "4i", 0.4841, 0, 0.7517], ["O", "8j", 0.075, 0.2634, 0.4088], ["O", "8j", 0.096, 0.2622, 0.0834], ["O", "8j", 0.2424, 0.2746, 0.2592]], "relaxed_in": "r²SCAN", "starting_structure": "a calculated one from the Materials Project"}, "values": {"magnetic_order": "antiferromagnetic", "kind_of_order_is_decided_in_this_method": true, "net_moment_μB_per_formula_unit": 0.0, "site_moments_μB": {"Pt": [0.07, -0.07], "Ru": [1.47, -1.47], "O4": [0.14, -0.14], "O2": [0.14, -0.14], "O6": [0.07, -0.07], "O3": [0.07, -0.07]}, "with_spin_orbit": {"sizes_of_spin_moments_μB": {"Ru": 1.47}}, "without_it_on_the_same_k_points": {"sizes_of_spin_moments_μB": {"Ru": 1.47}}, "list_of_orders": [{"order": "the ground state's order (spins opposed in 2/3 of the Ru–Ru pairs at 5.75 Å and 2/3 at 10.69 Å)", "energy_meV_per_magnetic_atom": -34}, {"order": "spins opposed in 2/3 of the Ru–Ru pairs at 5.75 Å and 1/3 at 10.69 Å", "energy_meV_per_magnetic_atom": -34}, {"order": "spins opposed in all of the Ru–Ru pairs at 5.75 Å and all at 10.69 Å", "energy_meV_per_magnetic_atom": -32}, {"order": "spins opposed in all of the Ru–Ru pairs at 5.75 Å and none at 10.69 Å", "energy_meV_per_magnetic_atom": -32}, {"order": "parallel spins", "energy_meV_per_magnetic_atom": 0}]}, "ground_state": {"method": "r²SCAN", "program": "dft", "energy_above_hull_meV_per_atom": 8}, "notes_on_the_results": {"notes": ["By their coarse meshes of k-points, the list's energies can be several meV off.", "The crystal's relaxation began in space group P-3m1 with 30 atoms in the primitive cell, and didn't keep that symmetry.", "Spins are parallel out to 5.72 Å, and opposed in all of the Ru–Ru pairs at 5.73 Å and in 2/3 at 5.89 Å. The spins form alternating (101) layers, 4.2 Å apart.", "This is the lowest state found from nine collinear starts. The list's distances and energies, per Ru, are from rougher runs with fewer k-points, on the structure to which parallel spins first relaxed. With the two compared states relaxed and with the full k-points, this state lies 33 meV per Ru below parallel spins. The list leaves out further states, from −24 up.", "Parallel spins gain 6.0 meV per Ru by a distortion that changes the crystal's symmetry, to which an opposed order led, and the comparison allows for that.", "The ground state's band edges weren't searched for again with spin–orbit coupling, so its gap with that may be too wide.", "Without a U, the gap in r²SCAN of a compound with moments on an open d shell can be several times too narrow."]}}